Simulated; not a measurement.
{"series": "on β-Si₃N₄(0001) with 6.0 NH₂ and 6.0 NH per nm²: first SiH₃(NiPr₂) binds at N–H and loses NiPr₂ as HNiPr₂; and in this step NH₃ replaces the grafted group's H with NH₂, releasing H₂, with or without a helper, whose own adsorption counts in energies from the gas", "what_changes": "the helping molecule", "about": "These values are gathered from the members' own records, and the series may have further members that aren't given here. A pair of members is compared in the methods that have both. The methods disagree on it if two put it in opposite orders, each by more than any stated margin, and it's otherwise too close to tell if one is within that margin. Signs are counted likewise. A percentage is null where the mean size is within the margin. Agreement between methods doesn't show that they're right.", "quantities": [{"quantity": "the barrier from the lowest earlier minimum on the surface to the saddle, in eV", "methods_and_checks": ["Plane-wave PAW DFT on slabs in the DFT code, with no zero-point terms. A learned potential proposed the structures, r²SCAN+rVV10 converged them, and any other method is a single point on those. This sort of step missed our check against measurements. Against 4 measured apparent activation energies, of silanes with silica's OH and of water with Al–CH₃, with zero-point terms added, r²SCAN+rVV10 was off by 0.27 eV on average (31% of their mean size), and too low in 2. On the same structures the error was 0.26 eV (30%) in HSE06-D3(BJ), 0.28 eV (33%) in rev-vdW-DF2, 0.48 eV (56%) in RPBE. Of 5 differences over 0.3 eV between those cases, r²SCAN+rVV10 had the right sign in 3, and was off by 0.45 eV (55%) on average. One reference was measured in supercritical CO₂, and one is our slope through two measured rates. No barrier of a metal precursor, or on a nitride, was checked. As a rough test of energies, one molecule's ligand exchanges in r²SCAN+rVV10 released this share of a whole cycle's measured heat, which includes the film's condensation: 72% for Al₂O₃. RPBE has no dispersion term, so can put a state that dispersion binds, as it does a large adsorbed molecule, far too high. The methods' agreement is therefore also counted without it. A value “on a cluster” is a hybrid's on the slab, corrected to the named method on a cluster that is cut from it, and so isn't independent of that hybrid's."], "members": [{"member": "none", "r²SCAN+rVV10": 1.34, "CCSD(T) on a cluster": 1.49, "HSE06-D3(BJ)": 1.38, "rev-vdW-DF2": 1.37, "RPBE": 1.55, "ωB97M-V": 1.44}, {"member": "one NH₃ from the gas, which passes the proton on", "r²SCAN+rVV10": 1.07, "CCSD(T) on a cluster": 1.4, "HSE06-D3(BJ)": 1.15, "rev-vdW-DF2": 1.14, "RPBE": 1.48, "ωB97M-V": 1.33}], "agreement": {"margin": 0.03, "all methods but CCSD(T) on a cluster and RPBE": {"on_each_member's_sign": {"agree": 2, "disagree": 0}, "on_each_pair's_order": {"agree": 1, "disagree": 0}}, "all methods": {"on_each_member's_sign": {"agree": 2, "disagree": 0}, "on_each_pair's_order": {"agree": 1, "disagree": 0}}, "HSE06-D3(BJ) against r²SCAN+rVV10": {"on_each_member's_sign": {"agree": 2, "disagree": 0}, "on_each_pair's_order": {"agree": 1, "disagree": 0}, "mean_difference": 0.06, "mean_absolute_difference_as_percent_of_the_mean_size": 5.0, "mean_absolute_difference_in_changes_between_members_as_percent_of_their_mean_size": 14.8}, "rev-vdW-DF2 against r²SCAN+rVV10": {"on_each_member's_sign": {"agree": 2, "disagree": 0}, "on_each_pair's_order": {"agree": 1, "disagree": 0}, "mean_difference": 0.05, "mean_absolute_difference_as_percent_of_the_mean_size": 4.1, "mean_absolute_difference_in_changes_between_members_as_percent_of_their_mean_size": 14.8}, "ωB97M-V against r²SCAN+rVV10": {"on_each_member's_sign": {"agree": 2, "disagree": 0}, "on_each_pair's_order": {"agree": 1, "disagree": 0}, "mean_difference": 0.18, "mean_absolute_difference_as_percent_of_the_mean_size": 14.9, "mean_absolute_difference_in_changes_between_members_as_percent_of_their_mean_size": 59.3}, "CCSD(T) on a cluster against r²SCAN+rVV10": {"on_each_member's_sign": {"agree": 2, "disagree": 0}, "on_each_pair's_order": {"agree": 1, "disagree": 0}, "mean_difference": 0.24, "mean_absolute_difference_as_percent_of_the_mean_size": 19.9, "mean_absolute_difference_in_changes_between_members_as_percent_of_their_mean_size": 66.7}, "RPBE against r²SCAN+rVV10": {"on_each_member's_sign": {"agree": 2, "disagree": 0}, "on_each_pair's_order": {"agree": 1, "disagree": 0}, "mean_difference": 0.31, "mean_absolute_difference_as_percent_of_the_mean_size": 25.7, "mean_absolute_difference_in_changes_between_members_as_percent_of_their_mean_size": 74.1}}}, {"quantity": "the largest rise on the whole way from the reactants to the products, any desorption included, in eV", "methods_and_checks": ["Plane-wave PAW DFT on slabs in the DFT code, with no zero-point terms. A learned potential proposed the structures, r²SCAN+rVV10 converged them, and any other method is a single point on those. This sort of step missed our check against measurements. Against 4 measured apparent activation energies, of silanes with silica's OH and of water with Al–CH₃, with zero-point terms added, r²SCAN+rVV10 was off by 0.27 eV on average (31% of their mean size), and too low in 2. On the same structures the error was 0.26 eV (30%) in HSE06-D3(BJ), 0.28 eV (33%) in rev-vdW-DF2, 0.48 eV (56%) in RPBE. Of 5 differences over 0.3 eV between those cases, r²SCAN+rVV10 had the right sign in 3, and was off by 0.45 eV (55%) on average. One reference was measured in supercritical CO₂, and one is our slope through two measured rates. No barrier of a metal precursor, or on a nitride, was checked. As a rough test of energies, one molecule's ligand exchanges in r²SCAN+rVV10 released this share of a whole cycle's measured heat, which includes the film's condensation: 72% for Al₂O₃. RPBE has no dispersion term, so can put a state that dispersion binds, as it does a large adsorbed molecule, far too high. The methods' agreement is therefore also counted without it. A value “on a cluster” is a hybrid's on the slab, corrected to the named method on a cluster that is cut from it, and so isn't independent of that hybrid's."], "members": [{"member": "none", "r²SCAN+rVV10": 1.34, "CCSD(T) on a cluster": 1.49, "HSE06-D3(BJ)": 1.38, "rev-vdW-DF2": 1.37, "RPBE": 1.55, "ωB97M-V": 1.44}, {"member": "one NH₃ from the gas, which passes the proton on", "r²SCAN+rVV10": 1.07, "CCSD(T) on a cluster": 1.4, "HSE06-D3(BJ)": 1.15, "rev-vdW-DF2": 1.14, "RPBE": 1.48, "ωB97M-V": 1.33}], "agreement": {"margin": 0.03, "all methods but CCSD(T) on a cluster and RPBE": {"on_each_member's_sign": {"agree": 2, "disagree": 0}, "on_each_pair's_order": {"agree": 1, "disagree": 0}}, "all methods": {"on_each_member's_sign": {"agree": 2, "disagree": 0}, "on_each_pair's_order": {"agree": 1, "disagree": 0}}, "HSE06-D3(BJ) against r²SCAN+rVV10": {"on_each_member's_sign": {"agree": 2, "disagree": 0}, "on_each_pair's_order": {"agree": 1, "disagree": 0}, "mean_difference": 0.06, "mean_absolute_difference_as_percent_of_the_mean_size": 5.0, "mean_absolute_difference_in_changes_between_members_as_percent_of_their_mean_size": 14.8}, "rev-vdW-DF2 against r²SCAN+rVV10": {"on_each_member's_sign": {"agree": 2, "disagree": 0}, "on_each_pair's_order": {"agree": 1, "disagree": 0}, "mean_difference": 0.05, "mean_absolute_difference_as_percent_of_the_mean_size": 4.1, "mean_absolute_difference_in_changes_between_members_as_percent_of_their_mean_size": 14.8}, "ωB97M-V against r²SCAN+rVV10": {"on_each_member's_sign": {"agree": 2, "disagree": 0}, "on_each_pair's_order": {"agree": 1, "disagree": 0}, "mean_difference": 0.18, "mean_absolute_difference_as_percent_of_the_mean_size": 14.9, "mean_absolute_difference_in_changes_between_members_as_percent_of_their_mean_size": 59.3}, "CCSD(T) on a cluster against r²SCAN+rVV10": {"on_each_member's_sign": {"agree": 2, "disagree": 0}, "on_each_pair's_order": {"agree": 1, "disagree": 0}, "mean_difference": 0.24, "mean_absolute_difference_as_percent_of_the_mean_size": 19.9, "mean_absolute_difference_in_changes_between_members_as_percent_of_their_mean_size": 66.7}, "RPBE against r²SCAN+rVV10": {"on_each_member's_sign": {"agree": 2, "disagree": 0}, "on_each_pair's_order": {"agree": 1, "disagree": 0}, "mean_difference": 0.31, "mean_absolute_difference_as_percent_of_the_mean_size": 25.7, "mean_absolute_difference_in_changes_between_members_as_percent_of_their_mean_size": 74.1}}}, {"quantity": "the saddle's energy from the gas, in eV", "methods_and_checks": ["Plane-wave PAW DFT on slabs in the DFT code, with no zero-point terms. A learned potential proposed the structures, r²SCAN+rVV10 converged them, and any other method is a single point on those. This sort of step missed our check against measurements. Against 4 measured apparent activation energies, of silanes with silica's OH and of water with Al–CH₃, with zero-point terms added, r²SCAN+rVV10 was off by 0.27 eV on average (31% of their mean size), and too low in 2. On the same structures the error was 0.26 eV (30%) in HSE06-D3(BJ), 0.28 eV (33%) in rev-vdW-DF2, 0.48 eV (56%) in RPBE. Of 5 differences over 0.3 eV between those cases, r²SCAN+rVV10 had the right sign in 3, and was off by 0.45 eV (55%) on average. One reference was measured in supercritical CO₂, and one is our slope through two measured rates. No barrier of a metal precursor, or on a nitride, was checked. As a rough test of energies, one molecule's ligand exchanges in r²SCAN+rVV10 released this share of a whole cycle's measured heat, which includes the film's condensation: 72% for Al₂O₃. RPBE has no dispersion term, so can put a state that dispersion binds, as it does a large adsorbed molecule, far too high. The methods' agreement is therefore also counted without it. A value “on a cluster” is a hybrid's on the slab, corrected to the named method on a cluster that is cut from it, and so isn't independent of that hybrid's."], "members": [{"member": "none", "r²SCAN+rVV10": 1.07, "CCSD(T) on a cluster": 1.24, "HSE06-D3(BJ)": 1.12, "rev-vdW-DF2": 1.14, "RPBE": 1.57, "ωB97M-V": 1.19}, {"member": "one NH₃ from the gas, which passes the proton on", "r²SCAN+rVV10": 0.36, "CCSD(T) on a cluster": 0.73, "HSE06-D3(BJ)": 0.44, "rev-vdW-DF2": 0.49, "RPBE": 1.3, "ωB97M-V": 0.66}], "agreement": {"margin": 0.03, "all methods but CCSD(T) on a cluster and RPBE": {"on_each_member's_sign": {"agree": 2, "disagree": 0}, "on_each_pair's_order": {"agree": 1, "disagree": 0}}, "all methods": {"on_each_member's_sign": {"agree": 2, "disagree": 0}, "on_each_pair's_order": {"agree": 1, "disagree": 0}}, "HSE06-D3(BJ) against r²SCAN+rVV10": {"on_each_member's_sign": {"agree": 2, "disagree": 0}, "on_each_pair's_order": {"agree": 1, "disagree": 0}, "mean_difference": 0.065, "mean_absolute_difference_as_percent_of_the_mean_size": 9.1, "mean_absolute_difference_in_changes_between_members_as_percent_of_their_mean_size": 4.2}, "rev-vdW-DF2 against r²SCAN+rVV10": {"on_each_member's_sign": {"agree": 2, "disagree": 0}, "on_each_pair's_order": {"agree": 1, "disagree": 0}, "mean_difference": 0.1, "mean_absolute_difference_as_percent_of_the_mean_size": 14.0, "mean_absolute_difference_in_changes_between_members_as_percent_of_their_mean_size": 8.5}, "ωB97M-V against r²SCAN+rVV10": {"on_each_member's_sign": {"agree": 2, "disagree": 0}, "on_each_pair's_order": {"agree": 1, "disagree": 0}, "mean_difference": 0.21, "mean_absolute_difference_as_percent_of_the_mean_size": 29.4, "mean_absolute_difference_in_changes_between_members_as_percent_of_their_mean_size": 25.4}, "CCSD(T) on a cluster against r²SCAN+rVV10": {"on_each_member's_sign": {"agree": 2, "disagree": 0}, "on_each_pair's_order": {"agree": 1, "disagree": 0}, "mean_difference": 0.27, "mean_absolute_difference_as_percent_of_the_mean_size": 37.8, "mean_absolute_difference_in_changes_between_members_as_percent_of_their_mean_size": 28.2}, "RPBE against r²SCAN+rVV10": {"on_each_member's_sign": {"agree": 2, "disagree": 0}, "on_each_pair's_order": {"agree": 1, "disagree": 0}, "mean_difference": 0.72, "mean_absolute_difference_as_percent_of_the_mean_size": 100.7, "mean_absolute_difference_in_changes_between_members_as_percent_of_their_mean_size": 62.0}}}, {"quantity": "the adsorption energy, in eV", "methods_and_checks": ["Plane-wave PAW DFT on slabs in the DFT code, with no zero-point terms. A learned potential proposed the structures, r²SCAN+rVV10 converged them, and any other method is a single point on those. This sort of step missed our check against measurements. Against 4 measured apparent activation energies, of silanes with silica's OH and of water with Al–CH₃, with zero-point terms added, r²SCAN+rVV10 was off by 0.27 eV on average (31% of their mean size), and too low in 2. On the same structures the error was 0.26 eV (30%) in HSE06-D3(BJ), 0.28 eV (33%) in rev-vdW-DF2, 0.48 eV (56%) in RPBE. Of 5 differences over 0.3 eV between those cases, r²SCAN+rVV10 had the right sign in 3, and was off by 0.45 eV (55%) on average. One reference was measured in supercritical CO₂, and one is our slope through two measured rates. No barrier of a metal precursor, or on a nitride, was checked. As a rough test of energies, one molecule's ligand exchanges in r²SCAN+rVV10 released this share of a whole cycle's measured heat, which includes the film's condensation: 72% for Al₂O₃. RPBE has no dispersion term, so can put a state that dispersion binds, as it does a large adsorbed molecule, far too high. The methods' agreement is therefore also counted without it. A value “on a cluster” is a hybrid's on the slab, corrected to the named method on a cluster that is cut from it, and so isn't independent of that hybrid's."], "members": [{"member": "none", "r²SCAN+rVV10": -0.26, "CCSD(T) on a cluster": -0.25, "HSE06-D3(BJ)": -0.26, "rev-vdW-DF2": -0.23, "RPBE": 0.02, "ωB97M-V": -0.25}, {"member": "one NH₃ from the gas, which passes the proton on", "r²SCAN+rVV10": -0.7, "CCSD(T) on a cluster": -0.67, "HSE06-D3(BJ)": -0.71, "rev-vdW-DF2": -0.66, "RPBE": -0.17, "ωB97M-V": -0.67}], "agreement": {"margin": 0.03, "all methods but CCSD(T) on a cluster and RPBE": {"on_each_member's_sign": {"agree": 2, "disagree": 0}, "on_each_pair's_order": {"agree": 1, "disagree": 0}}, "all methods": {"on_each_member's_sign": {"agree": 1, "disagree": 0, "too_close_to_tell": 1}, "on_each_pair's_order": {"agree": 1, "disagree": 0}}, "HSE06-D3(BJ) against r²SCAN+rVV10": {"on_each_member's_sign": {"agree": 2, "disagree": 0}, "on_each_pair's_order": {"agree": 1, "disagree": 0}, "mean_difference": -0.005, "mean_absolute_difference_as_percent_of_the_mean_size": 1.0, "mean_absolute_difference_in_changes_between_members_as_percent_of_their_mean_size": 2.3}, "rev-vdW-DF2 against r²SCAN+rVV10": {"on_each_member's_sign": {"agree": 2, "disagree": 0}, "on_each_pair's_order": {"agree": 1, "disagree": 0}, "mean_difference": 0.035, "mean_absolute_difference_as_percent_of_the_mean_size": 7.3, "mean_absolute_difference_in_changes_between_members_as_percent_of_their_mean_size": 2.3}, "ωB97M-V against r²SCAN+rVV10": {"on_each_member's_sign": {"agree": 2, "disagree": 0}, "on_each_pair's_order": {"agree": 1, "disagree": 0}, "mean_difference": 0.02, "mean_absolute_difference_as_percent_of_the_mean_size": 4.2, "mean_absolute_difference_in_changes_between_members_as_percent_of_their_mean_size": 4.5}, "CCSD(T) on a cluster against r²SCAN+rVV10": {"on_each_member's_sign": {"agree": 2, "disagree": 0}, "on_each_pair's_order": {"agree": 1, "disagree": 0}, "mean_difference": 0.02, "mean_absolute_difference_as_percent_of_the_mean_size": 4.2, "mean_absolute_difference_in_changes_between_members_as_percent_of_their_mean_size": 4.5}, "RPBE against r²SCAN+rVV10": {"on_each_member's_sign": {"agree": 1, "disagree": 0, "too_close_to_tell": 1}, "on_each_pair's_order": {"agree": 1, "disagree": 0}, "mean_difference": 0.405, "mean_absolute_difference_as_percent_of_the_mean_size": 84.4, "mean_absolute_difference_in_changes_between_members_as_percent_of_their_mean_size": 56.8}}}, {"quantity": "the reaction energy, in eV", "methods_and_checks": ["Plane-wave PAW DFT on slabs in the DFT code, with no zero-point terms. A learned potential proposed the structures, r²SCAN+rVV10 converged them, and any other method is a single point on those. This sort of step missed our check against measurements. Against 4 measured apparent activation energies, of silanes with silica's OH and of water with Al–CH₃, with zero-point terms added, r²SCAN+rVV10 was off by 0.27 eV on average (31% of their mean size), and too low in 2. On the same structures the error was 0.26 eV (30%) in HSE06-D3(BJ), 0.28 eV (33%) in rev-vdW-DF2, 0.48 eV (56%) in RPBE. Of 5 differences over 0.3 eV between those cases, r²SCAN+rVV10 had the right sign in 3, and was off by 0.45 eV (55%) on average. One reference was measured in supercritical CO₂, and one is our slope through two measured rates. No barrier of a metal precursor, or on a nitride, was checked. As a rough test of energies, one molecule's ligand exchanges in r²SCAN+rVV10 released this share of a whole cycle's measured heat, which includes the film's condensation: 72% for Al₂O₃. RPBE has no dispersion term, so can put a state that dispersion binds, as it does a large adsorbed molecule, far too high. The methods' agreement is therefore also counted without it. A value “on a cluster” is a hybrid's on the slab, corrected to the named method on a cluster that is cut from it, and so isn't independent of that hybrid's."], "members": [{"member": "none", "r²SCAN+rVV10": -0.51, "CCSD(T) on a cluster": -0.49, "HSE06-D3(BJ)": -0.42, "rev-vdW-DF2": -0.47, "RPBE": -0.21, "ωB97M-V": -0.48}, {"member": "one NH₃ from the gas, which passes the proton on", "r²SCAN+rVV10": -0.51, "CCSD(T) on a cluster": -0.49, "HSE06-D3(BJ)": -0.42, "rev-vdW-DF2": -0.47, "RPBE": -0.22, "ωB97M-V": -0.48}], "agreement": {"margin": 0.03, "all methods but CCSD(T) on a cluster and RPBE": {"on_each_member's_sign": {"agree": 2, "disagree": 0}, "on_each_pair's_order": {"agree": 0, "disagree": 0, "too_close_to_tell": 1}}, "all methods": {"on_each_member's_sign": {"agree": 2, "disagree": 0}, "on_each_pair's_order": {"agree": 0, "disagree": 0, "too_close_to_tell": 1}}, "HSE06-D3(BJ) against r²SCAN+rVV10": {"on_each_member's_sign": {"agree": 2, "disagree": 0}, "on_each_pair's_order": {"agree": 0, "disagree": 0, "too_close_to_tell": 1}, "mean_difference": 0.09, "mean_absolute_difference_as_percent_of_the_mean_size": 17.6, "mean_absolute_difference_in_changes_between_members_as_percent_of_their_mean_size": null}, "rev-vdW-DF2 against r²SCAN+rVV10": {"on_each_member's_sign": {"agree": 2, "disagree": 0}, "on_each_pair's_order": {"agree": 0, "disagree": 0, "too_close_to_tell": 1}, "mean_difference": 0.04, "mean_absolute_difference_as_percent_of_the_mean_size": 7.8, "mean_absolute_difference_in_changes_between_members_as_percent_of_their_mean_size": null}, "ωB97M-V against r²SCAN+rVV10": {"on_each_member's_sign": {"agree": 2, "disagree": 0}, "on_each_pair's_order": {"agree": 0, "disagree": 0, "too_close_to_tell": 1}, "mean_difference": 0.03, "mean_absolute_difference_as_percent_of_the_mean_size": 5.9, "mean_absolute_difference_in_changes_between_members_as_percent_of_their_mean_size": null}, "CCSD(T) on a cluster against r²SCAN+rVV10": {"on_each_member's_sign": {"agree": 2, "disagree": 0}, "on_each_pair's_order": {"agree": 0, "disagree": 0, "too_close_to_tell": 1}, "mean_difference": 0.02, "mean_absolute_difference_as_percent_of_the_mean_size": 3.9, "mean_absolute_difference_in_changes_between_members_as_percent_of_their_mean_size": null}, "RPBE against r²SCAN+rVV10": {"on_each_member's_sign": {"agree": 2, "disagree": 0}, "on_each_pair's_order": {"agree": 0, "disagree": 0, "too_close_to_tell": 1}, "mean_difference": 0.295, "mean_absolute_difference_as_percent_of_the_mean_size": 57.8, "mean_absolute_difference_in_changes_between_members_as_percent_of_their_mean_size": null}}}]}